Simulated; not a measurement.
{"series": "Permittivity and gap: perovskite ATiO₃ with 4 Sr for A and 4 Zr for Ti in 8 formula units, with its cations in a quasi-random order, stress-free", "what_changes": "A", "about": "These values are gathered from the members' own records, and the series may have further members that aren't given here. A pair of members is compared in the methods that have both. The methods disagree on it if two put it in opposite orders, each by more than any stated margin, and it's otherwise too close to tell if one is within that margin. Signs are counted likewise. A percentage is null where the mean size is within the margin. Agreement between methods doesn't show that they're right.", "quantities": [{"quantity": "1000 over the mean static permittivity", "methods_and_checks": [{"for": ["Ba"], "about": "DFT in VASP at 0 K, in small ordered cells, from structures that the learned potential PET-MAD proposed. Each functional has its own relaxations. A ferroelectric cell's permittivity is that of one frozen domain. So a dopant or strain that makes it more polar can lower it here, and yet raise it at room temperature, by bringing the Curie point nearer. No such permittivity has a check against measurements. Of the checks against measurements that bear on such cells, r²SCAN+rVV10 passed 2 and missed 3, as the members' records say. It missed the check of changes with doping and alloying. A doped cell is one arrangement in one shape of cell, either of which can decide the sign of a change."}, {"for": ["Ca"], "about": "DFT in VASP at 0 K, in small ordered cells, from structures that the learned potential PET-MAD proposed. Each functional has its own relaxations. A ferroelectric cell's permittivity is that of one frozen domain. So a dopant or strain that makes it more polar can lower it here, and yet raise it at room temperature, by bringing the Curie point nearer. No such permittivity has a check against measurements. Of the checks against measurements that bear on such cells, r²SCAN+rVV10 passed 2 and missed 3, as the members' records say. It missed the check of changes with doping and alloying. A doped cell is one arrangement in one shape of cell, either of which can decide the sign of a change. Undoped CaTiO₃'s permittivity in r²SCAN+rVV10 is about 290 to 590 along its axes, against a measured 170 at room temperature (quoted by Železný and others)."}], "members": [{"member": "Ba", "note": "As the cell repeats, its added Sr and Zr atoms form an endless network of sites under 4 Å apart. By formal charges, its ions' shifts give a polarisation in µC/cm² of 13 in r²SCAN+rVV10, 14.4 in PBEsol and 12.4 in the LDA. Its own record lists a doubt.", "r²SCAN+rVV10": 16.4, "PBEsol": 14.4, "LDA": 15.9}, {"member": "Ca", "note": "As the cell repeats, its added Sr and Zr atoms form an endless network of sites under 4 Å apart. Its own record lists a doubt."}]}, {"quantity": "the permittivity between fields of ±1 MV/cm along the most polarisable axis", "methods_and_checks": ["DFT in VASP at 0 K, in small ordered cells, from structures that the learned potential PET-MAD proposed. Each functional has its own relaxations. Of the checks against measurements that bear on such cells, r²SCAN+rVV10 passed none and missed 1, as the members' records say. A doped cell is one arrangement in one shape of cell, either of which can decide the sign of a change."], "members": [{"member": "Ba", "note": "As the cell repeats, its added Sr and Zr atoms form an endless network of sites under 4 Å apart. The field switches it in the LDA. Its own record lists a doubt.", "r²SCAN+rVV10": 63.4, "PBEsol": 74.4, "LDA": 136.0}, {"member": "Ca", "note": "As the cell repeats, its added Sr and Zr atoms form an endless network of sites under 4 Å apart. Its own record lists a doubt."}]}, {"quantity": "the gap, in eV", "methods_and_checks": ["DFT in VASP at 0 K, in small ordered cells, from structures that the learned potential PET-MAD proposed. Each functional has its own relaxations, but for the hybrids and any G₀W₀, which are on the r²SCAN+rVV10 structures. Of the checks against measurements that bear on such cells, HSE06 passed 1 and missed none, as the members' records say. A doped cell is one arrangement in one shape of cell, either of which can decide the sign of a change."], "members": [{"member": "Ba", "note": "As the cell repeats, its added Sr and Zr atoms form an endless network of sites under 4 Å apart. Its own record lists a doubt.", "r²SCAN+rVV10": 3.04, "PBEsol": 2.65, "LDA": 2.59, "HSE06": 4.18, "dielectric-dependent hybrid": 4.38}, {"member": "Ca", "note": "As the cell repeats, its added Sr and Zr atoms form an endless network of sites under 4 Å apart. Its own record lists a doubt.", "r²SCAN+rVV10": 3.11, "PBEsol": 2.72, "LDA": 2.7, "HSE06": 4.27, "dielectric-dependent hybrid": 4.51}], "agreement": {"margin": 0.02, "all methods": {"on_each_member's_sign": {"agree": 2, "disagree": 0}, "on_each_pair's_order": {"agree": 1, "disagree": 0}}, "PBEsol against r²SCAN+rVV10": {"on_each_member's_sign": {"agree": 2, "disagree": 0}, "on_each_pair's_order": {"agree": 1, "disagree": 0}, "mean_difference": -0.39, "mean_absolute_difference_as_percent_of_the_mean_size": 12.7, "mean_absolute_difference_in_changes_between_members_as_percent_of_their_mean_size": 0.0}, "LDA against r²SCAN+rVV10": {"on_each_member's_sign": {"agree": 2, "disagree": 0}, "on_each_pair's_order": {"agree": 1, "disagree": 0}, "mean_difference": -0.43, "mean_absolute_difference_as_percent_of_the_mean_size": 14.0, "mean_absolute_difference_in_changes_between_members_as_percent_of_their_mean_size": 57.1}, "HSE06 against r²SCAN+rVV10": {"on_each_member's_sign": {"agree": 2, "disagree": 0}, "on_each_pair's_order": {"agree": 1, "disagree": 0}, "mean_difference": 1.15, "mean_absolute_difference_as_percent_of_the_mean_size": 37.4, "mean_absolute_difference_in_changes_between_members_as_percent_of_their_mean_size": 28.6}, "dielectric-dependent hybrid against r²SCAN+rVV10": {"on_each_member's_sign": {"agree": 2, "disagree": 0}, "on_each_pair's_order": {"agree": 1, "disagree": 0}, "mean_difference": 1.37, "mean_absolute_difference_as_percent_of_the_mean_size": 44.6, "mean_absolute_difference_in_changes_between_members_as_percent_of_their_mean_size": 85.7}}}]}